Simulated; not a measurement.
{"formula": "BaMg3GeN4", "space_group": "Cm", "property": "relaxed structure and formation energy", "method": {"name": "r²SCAN", "program": "dft", "known_error": "On compounds other than oxides and halides in our tests, it missed measured formation enthalpies by 0.06 eV per atom and volumes by 1.6% on average. Its competing phases and elements may have used any of our builds. Put on one zero, their energies agreed within 0.13 meV per atom in nine of ten, but about one magnetic run in fifty ended in another state."}, "notes": ["A learned potential took the relaxation's first steps, and DFT finished it. No distortion of lower symmetry was looked for, except any that an order of spins or orbitals brings, so the crystal may be unstable against one.", "The hull is built from a list of measured and predicted phases of these elements, in the same method. Most of those were relaxed by a learned potential and then loosely by DFT, which in a few left the potential's cell as it was.", "A label such as Mg1 counts that element's sites, in the structure's order.", "The formation energy is relative to bcc Ba, hcp Mg, diamond Ge and N₂ molecules.", "Our list of phases has no other structure of this formula, so none was compared.", "The gap in r²SCAN is typically 20 to 30% too narrow, by our tests."], "structure": {"cell": {"a": 11.927, "b": 3.425, "c": 8.448, "beta": 134.58}, "sites": [["Ba", "2a", 0, 0, 0], ["Mg", "2a", 0.1858, 0, 0.5604], ["Mg", "2a", 0.3807, 0, 0.202], ["Mg", "2a", 0.6517, 0, 0.8329], ["Ge", "2a", 0.8116, 0, 0.4483], ["N", "2a", 0.259, 0, 0.8624], ["N", "2a", 0.4059, 0, 0.6244], ["N", "2a", 0.6205, 0, 0.3739], ["N", "2a", 0.7862, 0, 0.2087]], "relaxed_in": "r²SCAN", "before_relaxation": {"source": "a calculated one, made by putting other elements into a structure from the Materials Project or the Crystallography Open Database and relaxing it with the learned potential PET-OMat", "space_group": "Cm", "cell": {"a": 12.031, "b": 3.474, "c": 8.532, "beta": 134.58}, "sites": [["Ba", "2a", 0, 0, 0], ["Mg", "2a", 0.1836, 0, 0.5575], ["Mg", "2a", 0.378, 0, 0.1976], ["Mg", "2a", 0.6489, 0, 0.8272], ["Ge", "2a", 0.8099, 0, 0.4463], ["N", "2a", 0.2561, 0, 0.8585], ["N", "2a", 0.4042, 0, 0.6232], ["N", "2a", 0.6185, 0, 0.3711], ["N", "2a", 0.7864, 0, 0.2082]]}}, "values": {"formation_energy_eV_per_atom": -0.801, "energy_above_hull_meV_per_atom": 17, "cohesive_energy_eV_per_atom": 4.16, "band_gap_eV": 2.02, "gap_is_direct": true, "least_direct_gap_eV": 2.02, "density_g_per_cm3": 4.58, "volume_Å3_per_atom": 13.66, "magnetic_order": "none", "dimensions_of_bonding": 3, "is_polar": true, "nearest_neighbours_Å": {"Ge–N": 1.83, "Mg–N": 2.04, "Ba–N": 2.8}, "neighbours": {"Ba": "8 N (2 at 2.80, 2 at 2.93 and 4 at 3.04 Å) [BaN₈ cube]", "Mg1 and Mg2": "4 N at 2.04 to 2.28 Å [MgN₄, with angles of 86 to 124°]", "Mg3": "4 N (2 at 2.05, 1 at 2.11 and 1 at 2.35 Å) [MgN₄, with angles of 93, 111, 114 and 119°]", "Ge": "4 N (1 at 1.83, 1 at 1.89 and 2 at 2.02 Å) [GeN₄, with angles of 99, 113, 114 and 116°]", "N1": "4 Mg (1 at 2.04, 2 at 2.05 and 1 at 2.12 Å) and 2 Ba at 2.80 Å", "N2": "2 Ge at 2.02 Å, 2 Mg at 2.11 and 2.28 Å and 2 Ba at 3.04 Å", "N3": "1 Ge at 1.89 Å, 3 Mg (2 at 2.07 and 1 at 2.11 Å) and 2 Ba at 2.93 Å", "N4": "1 Ge at 1.83 Å, 3 Mg (2 at 2.07 and 1 at 2.35 Å) and 2 Ba at 3.04 Å"}, "shortest_distances_of_other_pairs_Å": {"Mg–Ge": 2.84, "Mg–Mg": 2.86, "Ba–Mg": 3.32, "Ba–Ge": 3.37, "Ba–Ba": 3.43, "Ge–Ge": 3.43}, "lowest_mixture_of_other_formulas": [{"formula": "Mg3N2", "space_group": "Ia-3", "share_of_atoms": 0.417, "formation_energy_eV_per_atom": -0.922, "structure_is_from": "the Materials Project"}, {"formula": "Ba4MgGe2N6", "space_group": "Fddd", "share_of_atoms": 0.361, "formation_energy_eV_per_atom": -0.751, "structure_is_by_analogy": true}, {"formula": "MgGeN2", "space_group": "Pna2_1", "share_of_atoms": 0.222, "formation_energy_eV_per_atom": -0.734, "structure_is_from": "the Materials Project"}], "energy_above_that_mixture_meV_per_atom": 17}, "notes_on_the_results": {"notes": ["Through its 8 N, Ba shares faces with 2 Ba, edges with 9 Mg and 3 Ge, and corners with 6 Mg and 2 Ge. Through its 4 N, Mg1 shares edges with 3 Ba and 2 Ge, and corners with 2 Ba and 8 Mg (Mg–N–Mg 97 to 169°). Through their 4 N, Mg2 and Mg3 each share edges with 3 Ba and 2 Mg, and corners with 2 Ba, 5 Mg (Mg–N–Mg 97 to 169°) and 3 Ge. Through its 4 N, Ge shares edges with 3 Ba and 2 Mg, and corners with 2 Ba, 6 Mg and 2 Ge (Ge–N–Ge 116°).", "No moments survive from a start with parallel spins.", "The band gap is direct, at Γ."]}, "run_times": {"relaxation_and_ground_state": ["The learned potential PET-MAD, first guess at the structure, which DFT may not use (9 atoms): 14 s on 4 vCPUs (Intel Xeon).", "r²SCAN single point, 2 runs (9 atoms): 20 s (81 k-points, spin-polarised) and 21 s (375 k-points) on 4 vCPUs (Intel Xeon).", "r²SCAN relaxation (9 atoms, 81 k-points, 5 steps): 11 s on 4 vCPUs (Intel Xeon 6975P-C).", "r²SCAN single point with band energies (9 atoms, 81 k-points, bands at 154 k-points): 8 s on 16 vCPUs (Intel Xeon).", "r²SCAN single point with band energies (9 atoms, 81 k-points, bands at 5 k-points): 10 s on 4 vCPUs (Intel Xeon Platinum 8259CL).", "Together these used 7.2 vCPU-minutes."]}}